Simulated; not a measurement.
{"title": "Solution and diffusion of F in amorphous Ru₃₇Ta₃₇N₂₆", "host": "amorphous Ru₃₇Ta₃₇N₂₆", "guest": "F", "method": "Plane-wave PAW DFT in VASP 6.6.1, as means over periodic cells of 100 to 120 atoms that learned potentials quenched. The learned potential PET-MAD-S 1.6 mapped the guest's sites and hops. r²SCAN chose among them, and relaxed the lowest site and the highest saddle. PBEsol and RPBE are single points on those structures, scaled to their own volumes of the host, and may themselves prefer others. The searches, relaxations and vibrations used 400 eV, the k-point (¼, ¼, ¼), Gaussian smearing of 0.15 eV and, for most elements, cheaper PAW files. The final single points used 500 eV, a shifted 2×2×2 mesh and smearing of 0.1 eV, extrapolated to none, with the files N_GW_new, F_GW_new, Ru_pv, Ta_pv. Atoms were moved without spin. r²SCAN's final run was repeated from starting moments for the glass alone, and for another structure if that or a rough test of its own gained over 0.01 eV. The lower counts, and the other methods have no spin. r²SCAN favours moments, so a few μB in a cell needn't mean that the real glass is magnetic. The potential's own forces on the glass alone were subtracted from it, and we added weak springs against the glass's rearrangements, which it puts too low. Sites and tops were ranked by DFT's single points, less the potential's estimate of their further relaxation, and it also chose the steps of DFT's relaxations. The highest saddle was converged on DFT's forces, has a negative curvature along its mode, and was relaxed to both sides. The energies of the other sites and tops are r²SCAN's single points at structures that the potential relaxed, and so are too high, and can lie over the converged saddle. The chain's neighbours and jumps are all the potential's, and its sample of places is spread evenly over the potential's ranking.", "lab_check": "This sort of case hasn't been checked against measurements. For H in metallic glasses, the same calculation mostly gave barriers that were too high, by 30 to 80%, and too low a D.", "known_errors": "Six cells with H, O or F were repeated in r²SCAN in four ways: on a 3×3×3 mesh, at 600 eV with more exact PAW files, relaxed on the final settings, and in a second program (our DFT code). The activation energy of diffusion moved by at most 0.08 eV or 6%, and the solution energy by at most 0.03 eV or 14% for H, and 0.11 eV or 3% for O and F. The search can err by more. A harder map, from another seed, changed neither energy in three cells with H. In six with O or F it left the solution energy alone, and changed the activation energy by −7 to +3%, or once by −13% through a fall of the glass's own. In three with Cl it moved the solution energy by −0.9 to +0.2 eV (up to 70%), and the activation energy by −8 to +39%. Relaxing four more sites in DFT gave a lower total energy in 2 of 12 cells with O or F, by 8 and 24% of the activation energy, perhaps through falls of the glass's own. No other guest had these tests. They came before a further search, with the guest in each host atom's place, which a cell names if it had it. Between the cells of one glass, the activation energy of diffusion has a standard deviation of about 15%. The solution energy's is 0.06 eV for H in alloys and 0.2 eV in nitrides and carbides (of a typical 0.4 eV), 0.2 to 0.3 eV for N, O and F (about 10%), 0.3 to 0.4 eV for B, C and Cl (35 to 50%), and 0.2, 0.45 and 0.7 eV for He, S and Ar (about 20%). Br's is 0.7 eV, as large as its typical value. A smaller difference between two hosts may be chance.", "the_host": {"cells": "3 periodic cells with no surface, chosen from four or five for a low energy and no strong Bragg peak, though so small a cell can be partly ordered or demixed. Learned potentials quenched them from the melt (NEP89, under 1 GPa, at about 40 and 100 K/ps), with springs to keep hot anions from pairing. The learned PET-MAD-S 1.6 annealed each briefly and kept whichever of 540 or more local disturbances, swaps of unlike atoms among them, lowered it, and r²SCAN relaxed it to about zero stress, in our DFT code, which also gave its density and modulus. Such a glass can still settle further, and a deposited film can be more porous, less pure or crystalline.", "atoms_in_a_cell": {"N": 28, "Ru": 40, "Ta": 40}, "density_g_cm3": 13.24, "rough_bulk_modulus_GPa": 230.0}, "definitions": "The guest is one added, neutral atom in a cell of fixed size. No atom is taken out, so a slow reaction with the film could end lower. Its solution energy is that of the lowest site found, over the glass and one atom's share of F₂ gas, in the same method. The activation energy of permeation is that of the highest saddle on the lowest chain of hops found that repeats without end, in whichever direction is easiest, from the same zero, and can be negative. That of diffusion is the difference of the two. Both are for a dilute guest that has found the lowest site, with no pores, surfaces or other guests, and none of the three includes vibrations. A chain restores the glass once in each period, so any easier way that leaves it changed, as by trading places with its atoms, is missed. Sites at which the potential shows that the glass has had a fall of its own aren't used. Where DFT still finds that the glass's moves at the site or the saddle lower it without the guest, that energy counts from the lower glass. The guest's own damage can hide such a fall, and none is taken out of the total energies of the chain and the other places. Vibrations are the guest's own, harmonic, with the host held, and at the saddle the two highest count. All three can be real there, since the unstable mode also moves the host. A zero-point term is to be added to its energy. D can be off by several orders of magnitude, and by most when cold. It's the chain's mean squared jump times the quantum harmonic rate from the lowest site over the highest saddle, with no tunnelling, no other sites filled and no other saddles. Its mean over the cells is geometric. A partial volume comes from the rise in pressure and the host's rough bulk modulus, and so does the estimated change at a relaxed volume, which isn't included in any value. Neighbours are at most 15% farther than the nearest atom, or 28% once each distance is divided by the sum of the two covalent radii. atoms_near gives the x, y and z from the guest, in Å, of the atoms within 3.4 Å. Charges are Bader's.", "means_over_the_cells": {"solution_energy_eV": {"r²SCAN": -3.45, "PBEsol": -3.08, "RPBE": -2.72}, "activation_energy_of_permeation_eV": {"r²SCAN": -0.54, "PBEsol": -0.28, "RPBE": -0.02}, "activation_energy_of_diffusion_eV": {"r²SCAN": 2.92, "PBEsol": 2.8, "RPBE": 2.7}, "zero-point_terms_eV": {"r²SCAN": {"solution_energy": 0.03, "activation_energy_of_permeation": 0.02, "activation_energy_of_diffusion": -0.01}}, "log10_of_D_in_m²_per_s": {"25 °C": {"r²SCAN": -56.0, "PBEsol": -53.9, "RPBE": -52.3, "spread": 3.6}, "100 °C": {"r²SCAN": -46.0, "PBEsol": -44.4, "RPBE": -43.1, "spread": 2.9}, "400 °C": {"r²SCAN": -28.5, "PBEsol": -27.6, "RPBE": -26.9, "spread": 1.6}}, "log10_of_the_ideal_gas's_pressure_in_bar_that_half_fills_the_lowest_site": {"25 °C": {"r²SCAN": -107.4, "PBEsol": -94.8, "RPBE": -82.6, "spread": 24.8}, "100 °C": {"r²SCAN": -84.1, "PBEsol": -74.0, "RPBE": -64.2, "spread": 19.8}, "400 °C": {"r²SCAN": -42.8, "PBEsol": -37.3, "RPBE": -31.8, "spread": 11.0}}}, "methods_agree_on_the_sign_of": {"solution_energy": true, "activation_energy_of_permeation": true}, "methods'_spread_as_a_%_of_the_activation_energy_of_diffusion": 7, "by_cell": {"cell 1": {"search": "On the potential, 220 starts, 100 shakes of the lower sites and 422 rough paths gave sites at 97 places over 1 Å apart, and 40 saddles. No saddles were found to join 4 of the paths that were refined, which count by their highest points. In its further search for the lowest site, 934 starts had the guest in a host atom's place, and that atom in a hole beside it.", "solution_energy_eV": {"r²SCAN": -2.73, "PBEsol": -2.39, "RPBE": -2.06}, "activation_energy_of_permeation_eV": {"PBEsol": 0.61, "RPBE": 0.8}, "activation_energy_of_diffusion_eV": {"r²SCAN": 2.99, "PBEsol": 3.0, "RPBE": 2.87}, "r²SCAN": {"lowest_site": {"neighbours_Å": "Ta 2.11, Ta 2.20, Ta 2.23, N 2.31, Ta 2.69", "charge_e": -0.8, "cell's_moment_μB": {"with_the_guest": 0.0, "glass_alone": 0.0}, "wavenumbers_per_cm": "306, 330, 488", "partial_volume_Å³": 8.2, "estimated_change_at_a_relaxed_volume_eV": -0.09, "host's_largest_move_Å": "Ta 0.62", "without_the_guest": "the glass relaxes back", "atoms_near": "Ta -1.65 1.21 -0.53; Ta -0.95 -0.74 1.84; Ta 0.11 -1.99 -1.00; N 1.91 -1.16 -0.61; N 1.88 1.63 -0.01; N -1.33 1.45 1.56; N -0.10 -0.63 -2.57; Ta 0.73 1.89 1.77; N -0.05 -2.52 1.10; N 0.96 -0.29 2.59; Ru -2.59 -1.16 -0.40; N -0.71 2.17 -2.12; Ta 2.05 0.03 -2.35; Ta 3.22 0.01 0.53"}, "highest_saddle": {"neighbours_Å": "Ta 2.07, Ta 2.13, Ru 2.14, Ru 2.24", "charge_e": -0.81, "cell's_moment_μB": {"with_the_guest": 0.0, "glass_alone": 0.0}, "wavenumbers_per_cm": "209, 375, 402", "partial_volume_Å³": 14.8, "estimated_change_at_a_relaxed_volume_eV": -0.2, "host's_largest_move_Å": "Ta 0.53", "without_the_guest": "the glass relaxes back", "atoms_near": "Ta 0.50 1.49 1.35; Ta -1.13 0.47 -1.74; Ru 1.62 -1.20 -0.71; Ru 0.09 -1.42 1.73; Ru -2.11 0.14 1.23; Ru 1.33 1.18 -2.15; Ru -0.94 2.81 -0.57; Ta -0.31 -2.82 -1.24; Ru 2.76 -0.61 1.68; N 2.43 1.45 1.80"}, "total_energies_over_the_lowest_site's_on_the_searches'_settings_eV": {"an_even_sample_of_the_places": [["1 N, 3 Ta", 0.77], ["1 N, 2 Ru, 3 Ta", 1.63], ["1 N, 2 Ru, 1 Ta", 1.95], ["2 Ru, 3 Ta", 2.26], ["2 N, 1 Ru, 2 Ta", 1.56], ["2 Ru, 3 Ta", 2.16], ["2 Ru, 2 Ta", 2.56], ["3 Ru, 1 Ta", 3.21], ["3 Ru, 1 Ta", 3.55], ["2 Ru, 2 Ta", 4.13]], "one_period_of_the_chain": [{"from": "1 N, 2 Ru, 3 Ta", "site_eV": 1.68, "jump_Å": 3.8, "through": "3 Ru, 2 Ta", "converged_saddle_eV": 2.89}, {"from": "1 Ru, 2 Ta", "site_eV": 2.23, "jump_Å": 1.1, "through": "1 Ru, 2 Ta", "top_eV": 2.2}, {"from": "1 Ru, 3 Ta", "site_eV": 1.5, "jump_Å": 1.9, "through": "1 Ru, 1 Ta", "top_eV": 1.96}, {"from": "1 N, 2 Ru, 2 Ta", "site_eV": 1.88, "jump_Å": 1.5, "saddle": "none on the potential"}, {"from": "2 N, 1 Ru, 2 Ta", "site_eV": 1.31, "jump_Å": 2.2, "saddle": "none on the potential"}, {"from": "1 N, 3 Ru, 2 Ta", "site_eV": 2.63, "jump_Å": 1.7, "through": "1 N, 3 Ru, 2 Ta", "top_eV": 2.61}, {"from": "1 N, 2 Ru, 2 Ta", "site_eV": 1.69, "jump_Å": 1.7, "through": "1 N, 1 Ru, 2 Ta", "top_eV": 1.98}, {"from": "2 N, 3 Ta", "site_eV": 0.65, "jump_Å": 2.4, "through": "2 N, 3 Ta", "top_eV": 1.49}, {"from": "2 N, 3 Ta", "site_eV": 1.03, "jump_Å": 2.7, "through": "3 N, 3 Ta", "top_eV": 2.06}, {"from": "1 Ru, 1 Ta", "site_eV": 0.49, "jump_Å": 0.9, "through": "2 N, 1 Ru, 2 Ta", "top_eV": 1.63}, {"from": "3 N, 1 Ru, 2 Ta", "site_eV": 1.57, "jump_Å": 1.2, "through": "1 N, 1 Ru, 3 Ta", "top_eV": 1.52}, {"from": "1 N, 1 Ru, 2 Ta", "site_eV": 1.61, "jump_Å": 2.9, "through": "1 N, 3 Ta", "top_eV": 2.26}]}}}, "cell 2": {"search": "On the potential, 220 starts, 100 shakes of the lower sites and 319 rough paths gave sites at 95 places over 1 Å apart, and 31 saddles. No saddles were found to join 7 of the paths that were refined, which count by their highest points. In its further search for the lowest site, 945 starts had the guest in a host atom's place, and that atom in a hole beside it.", "solution_energy_eV": {"r²SCAN": -4.26, "PBEsol": -3.95, "RPBE": -3.52}, "activation_energy_of_permeation_eV": {"r²SCAN": -1.4, "PBEsol": -1.18, "RPBE": -0.95}, "activation_energy_of_diffusion_eV": {"r²SCAN": 2.86, "PBEsol": 2.78, "RPBE": 2.57}, "r²SCAN": {"lowest_site": {"neighbours_Å": "Ta 2.21, Ta 2.22, N 2.53, Ta 2.55", "charge_e": -0.8, "cell's_moment_μB": {"with_the_guest": 0.0, "glass_alone": 0.0}, "wavenumbers_per_cm": "238, 279, 344", "partial_volume_Å³": 0.7, "estimated_change_at_a_relaxed_volume_eV": 0.0, "host's_largest_move_Å": "Ta 0.23", "without_the_guest": "the glass relaxes back", "atoms_near": "Ta 0.16 2.19 0.19; Ta -1.75 -0.31 1.33; N 0.95 1.67 -1.65; Ta 0.32 -0.19 -2.52; N -0.07 -0.90 2.40; N -2.28 -1.12 -0.49; N -2.11 1.50 0.36; N 0.01 -2.18 -2.15; Ta 2.79 1.05 -0.88; Ta -2.62 0.64 -1.60; N 2.32 -0.67 -2.01; Ta 2.06 -0.48 2.49"}, "highest_saddle": {"neighbours_Å": "Ta 2.09, Ta 2.17, N 2.40", "charge_e": -0.77, "cell's_moment_μB": {"with_the_guest": 0.0, "glass_alone": 0.0}, "wavenumbers_per_cm": "261, 334, 451", "partial_volume_Å³": 10.3, "estimated_change_at_a_relaxed_volume_eV": -0.12, "host's_largest_move_Å": "N 1.12", "without_the_guest": "the glass relaxes back", "atoms_near": "Ta -0.67 0.95 1.74; Ta -1.18 0.99 -1.53; N -0.41 2.36 0.02; N -2.19 -1.17 0.03; N 0.52 -2.08 -1.25; N 1.49 0.49 1.97; N 0.73 0.96 -2.28; Ta 2.14 1.74 0.43; N 2.77 0.06 -0.56; Ta 1.86 -0.82 -2.16; N -0.86 -0.95 2.75; Ta -1.42 -2.29 -1.44"}, "total_energies_over_the_lowest_site's_on_the_searches'_settings_eV": {"an_even_sample_of_the_places": [["2 Ta", 1.38], ["1 N, 1 Ru, 3 Ta", 2.35], ["1 Ru, 3 Ta", 2.48], ["2 Ru, 2 Ta", 2.87], ["1 N, 2 Ru, 3 Ta", 3.38], ["2 Ru, 2 Ta", 3.48], ["2 Ru, 2 Ta", 4.05], ["1 N, 2 Ru, 2 Ta", 3.86], ["1 N, 2 Ru, 2 Ta", 4.44], ["1 N, 2 Ru, 2 Ta", 5.58]], "one_period_of_the_chain": [{"from": "1 N, 2 Ta", "site_eV": 1.63, "jump_Å": 3.5, "through": "2 Ta", "converged_saddle_eV": 2.68}, {"from": "2 N, 3 Ta", "site_eV": 2.27, "jump_Å": 2.1, "through": "1 N, 2 Ta", "top_eV": 2.5}, {"from": "1 N, 2 Ta", "site_eV": 1.09, "jump_Å": 0.0, "through": "1 N, 2 Ta", "top_eV": 1.31}, {"from": "1 N, 2 Ta", "site_eV": 1.36, "jump_Å": 2.7, "through": "1 N, 1 Ru, 2 Ta", "converged_saddle_eV": 2.55}, {"from": "2 N, 1 Ru, 2 Ta", "site_eV": 2.71, "jump_Å": 1.1, "through": "3 N, 1 Ru, 2 Ta", "top_eV": 2.77}, {"from": "3 N, 3 Ta", "site_eV": 1.95, "jump_Å": 0.0, "through": "3 N, 3 Ta", "top_eV": 1.87}, {"from": "3 N, 3 Ta", "site_eV": 1.71, "jump_Å": 1.6, "through": "2 N, 4 Ta", "top_eV": 1.75}, {"from": "1 N, 2 Ta", "site_eV": 1.13, "jump_Å": 2.6, "through": "1 N, 2 Ta", "top_eV": 1.06}, {"from": "1 N, 3 Ta", "site_eV": 0.07, "jump_Å": 1.4, "through": "2 N, 4 Ta", "top_eV": 0.49}, {"from": "2 Ta", "site_eV": 0.45, "jump_Å": 2.1, "saddle": "none on the potential"}]}}}, "cell 3": {"search": "On the potential, 220 starts, 100 shakes of the lower sites and 703 rough paths gave sites at 115 places over 1 Å apart, and 70 saddles. No saddles were found to join 19 of the paths that were refined, which count by their highest points. In its further search for the lowest site, 926 starts had the guest in a host atom's place, and that atom in a hole beside it.", "solution_energy_eV": {"r²SCAN": -3.36, "PBEsol": -2.9, "RPBE": -2.57}, "activation_energy_of_permeation_eV": {"r²SCAN": -0.47, "PBEsol": -0.28, "RPBE": 0.09}, "activation_energy_of_diffusion_eV": {"r²SCAN": 2.9, "PBEsol": 2.62, "RPBE": 2.67}, "r²SCAN": {"lowest_site": {"neighbours_Å": "Ta 2.16, Ta 2.19, Ta 2.59", "charge_e": -0.79, "cell's_moment_μB": {"with_the_guest": 0.0, "glass_alone": 0.0}, "wavenumbers_per_cm": "269, 292, 369", "partial_volume_Å³": 7.1, "estimated_change_at_a_relaxed_volume_eV": -0.07, "host's_largest_move_Å": "N 2.06", "without_the_guest": "the glass relaxes to another state, at +0.23 eV on the searches' settings", "atoms_near": "Ta -1.34 1.69 -0.16; Ta 1.66 0.75 1.22; N -2.05 0.19 -1.45; N 2.39 -0.29 -0.78; N -1.15 -1.34 1.89; Ta -2.32 -1.15 0.11; N 0.16 2.16 -1.55; N 1.60 -1.28 1.75; Ta 0.18 -2.75 1.09; Ta 1.96 1.33 -1.90; N 0.19 -1.90 -2.39; Ru -1.81 0.50 2.42; Ru -0.02 2.61 2.14"}, "highest_saddle": {"neighbours_Å": "Ta 2.07, Ta 2.12, Ru 2.17", "charge_e": -0.82, "cell's_moment_μB": {"with_the_guest": 0.0, "glass_alone": 0.0}, "wavenumbers_per_cm": "110, 300, 487", "partial_volume_Å³": 7.4, "estimated_change_at_a_relaxed_volume_eV": -0.07, "host's_largest_move_Å": "N 1.67", "without_the_guest": "the glass relaxes back", "atoms_near": "Ta 0.54 -1.81 -0.85; Ta 0.41 1.89 0.88; Ru -1.51 0.72 -1.38; N -2.01 -1.48 0.52; Ta -0.56 -1.52 2.18; N -1.24 2.52 -0.28; Ru 2.03 -1.29 1.75; Ta 2.96 0.03 -0.35; Ta 0.87 1.05 -2.80; Ta -2.59 0.52 1.86; N -1.10 1.88 2.56; Ta -2.46 -1.72 -1.57"}, "total_energies_over_the_lowest_site's_on_the_searches'_settings_eV": {"an_even_sample_of_the_places": [["3 Ta", 1.48], ["1 N, 1 Ru, 3 Ta", 1.69], ["1 N, 4 Ta", 2.07], ["3 Ta", 2.38], ["1 Ru, 2 Ta", 2.21], ["4 Ru, 1 Ta", 3.32], ["1 N, 2 Ru, 2 Ta", 3.05], ["1 Ru, 3 Ta", 2.73], ["1 N, 2 Ru, 3 Ta", 3.48], ["1 N, 2 Ru, 2 Ta", 4.75]], "one_period_of_the_chain": [{"from": "3 Ta", "site_eV": 1.9, "jump_Å": 2.7, "through": "1 N, 1 Ru, 3 Ta", "converged_saddle_eV": 2.73}, {"from": "1 Ru, 4 Ta", "site_eV": 2.62, "jump_Å": 0.4, "saddle": "none on the potential"}, {"from": "1 N, 4 Ta", "site_eV": 1.74, "jump_Å": 0.1, "through": "1 N, 4 Ta", "top_eV": 2.11}, {"from": "1 N, 4 Ta", "site_eV": 1.88, "jump_Å": 1.8, "through": "2 Ta", "top_eV": 2.22}, {"from": "1 N, 1 Ru, 3 Ta", "site_eV": 1.69, "jump_Å": 2.0, "through": "1 Ru, 2 Ta", "top_eV": 1.87}, {"from": "4 Ta", "site_eV": 1.14, "jump_Å": 1.9, "through": "3 Ta", "rough_path's_top_eV": 2.46}, {"from": "1 Ru, 3 Ta", "site_eV": 1.67, "jump_Å": 0.2, "through": "1 N, 1 Ru, 2 Ta", "top_eV": 2.27}, {"from": "1 Ru, 2 Ta", "site_eV": 1.25, "jump_Å": 0.2, "through": "2 Ta", "top_eV": 1.3}, {"from": "2 Ta", "site_eV": 1.17, "jump_Å": 0.2, "through": "2 Ta", "top_eV": 1.38}, {"from": "2 Ta", "site_eV": 0.98, "jump_Å": 2.6, "through": "1 N, 3 Ta", "rough_path's_top_eV": 1.82}, {"from": "2 N, 3 Ta", "site_eV": 1.55, "jump_Å": 0.8, "through": "2 N, 2 Ta", "top_eV": 1.54}, {"from": "1 N, 2 Ta", "site_eV": 0.97, "jump_Å": 2.0, "through": "1 N, 2 Ta", "rough_path's_top_eV": 1.55}, {"from": "3 N, 3 Ta", "site_eV": 1.46, "jump_Å": 2.8, "through": "2 Ta", "top_eV": 2.51}, {"from": "2 N, 3 Ta", "site_eV": 2.11, "jump_Å": 0.9, "through": "2 N, 1 Ru, 3 Ta", "top_eV": 2.1}, {"from": "1 Ru, 1 Ta", "site_eV": 1.27, "jump_Å": 0.1, "saddle": "none on the potential"}, {"from": "1 N, 1 Ru, 1 Ta", "site_eV": 1.43, "jump_Å": 2.3, "through": "1 N, 2 Ta", "top_eV": 2.54}, {"from": "1 N, 3 Ta", "site_eV": 1.58, "jump_Å": 2.2, "through": "3 Ta", "top_eV": 2.76}, {"from": "1 N, 1 Ru, 3 Ta", "site_eV": 1.62, "jump_Å": 1.5, "through": "1 N, 1 Ru, 3 Ta", "top_eV": 1.82}, {"from": "2 Ta", "site_eV": 1.44, "jump_Å": 0.7, "through": "1 Ru, 2 Ta", "top_eV": 1.51}, {"from": "1 Ru, 2 Ta", "site_eV": 1.49, "jump_Å": 1.2, "through": "1 Ru, 3 Ta", "converged_saddle_eV": 2.67}, {"from": "3 Ta", "site_eV": 1.73, "jump_Å": 1.1, "through": "3 Ta", "top_eV": 2.62}]}}}}, "doubts": ["Some of these results are doubtful; see the notes after them."], "notes_on_the_results": {"doubts": ["In cell 2, the motion across the highest saddle is chiefly that of the host's atoms, so the guest's own vibrations give a poor prefactor.", "In cell 3, at the lowest site one of the host's N atoms has moved 2.1 Å, to another place. The search can miss lower sites of that sort, and the way to this one wasn't calculated."]}, "run_times": ["r²SCAN relaxation of the glass alone, in VASP, 3 runs (108 atoms): 524 to 730 s each on 16 vCPUs (AMD EPYC, Intel Xeon).", "a map of the guest's sites and hops on the learned potential PET-MAD-S 1.6, 3 runs (109 atoms): 3,227 to 7,495 s each on 32 vCPUs (AMD EPYC, Intel Xeon).", "r²SCAN single points, relaxations and vibrations at the guest's sites, in VASP, 5 runs (109 atoms): 733 to 4,166 s each on 32 vCPUs (AMD EPYC, Intel Xeon).", "final r²SCAN single point without spin, in VASP, 9 runs (108 to 109 atoms): 981 to 2,624 s each on 32 vCPUs (AMD EPYC, Intel Xeon).", "final r²SCAN single point with spin, in VASP, 3 runs (108 atoms): 2,954 to 3,431 s each on 32 vCPUs (AMD EPYC, Intel Xeon).", "r²SCAN single points with and without spin, in VASP, 6 runs (109 atoms): 702 to 2,085 s each on 16 vCPUs (AMD EPYC, Intel Xeon).", "final PBEsol single point without spin, in VASP, 9 runs (108 to 109 atoms): 385 to 560 s each on 32 vCPUs (AMD EPYC, Intel Xeon).", "final RPBE single point without spin, in VASP, 9 runs (108 to 109 atoms): 608 to 875 s each on 32 vCPUs (AMD EPYC, Intel Xeon).", "r²SCAN relaxation of the glass with its guest taken out, in VASP, 10 runs (108 atoms): 909 to 5,502 s each on 16 vCPUs (AMD EPYC, Intel Xeon).", "r²SCAN single points, saddles and vibrations along the guest's chains of hops, in VASP, 3 runs (109 atoms): 10,743 to 14,823 s each on 32 vCPUs (AMD EPYC, Intel Xeon).", "the guest in the host's atoms' places, on the learned potential PET-MAD-S 1.6, 3 runs (109 atoms): 925 to 1,415 s each on 32 vCPUs (AMD EPYC, Intel Xeon).", "r²SCAN single points of the guest's gas or crystal, in VASP (2 atoms): 250 s on 16 vCPUs (Intel Xeon).", "PBEsol single points of the guest's gas or crystal, in VASP (2 atoms): 228 s on 16 vCPUs (AMD EPYC).", "RPBE single points of the guest's gas or crystal, in VASP (2 atoms): 241 s on 16 vCPUs (AMD EPYC)."]}